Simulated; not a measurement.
{"formula": "MnPd6Cu2", "space_group": "C2/m", "property": "orbital make-up of the electronic states", "method": {"name": "r²SCAN, with Löwdin's projections of the states", "program": "our DFT code", "known_error": "In our tests on 61 crystals, our DFT code and VASP agreed within 0.05 eV on a centre and 1 point on a share nine times in ten, but another choice of orbitals often changes a share by 10 to 60% of itself, and typically moves a centre by 0.1 eV, or by 0.3 for an early metal's d and 0.7 for a metal's p."}, "notes": ["Our DFT code projects the states on free atoms' orbitals, made orthogonal by Löwdin's method, and our own script averages over energy, so counts and shares are approximate.", "A shell's centre is the mean energy of the middle 80% of its filled states, over all its element's atoms, and its marks are the means around their 10% and 90% points. Its count includes its share of the bonds, so a formally empty shell has one too.", "Energies are from the Fermi level, and states are counted down to −12 eV. A shell may have gaps between its marks, so its centre is a mean and needn't be a level. Weight in a distant band can pull a mark far out, and the centre too.", "Densities of states are of both spins, and are converged to about 5%, except beside narrow peaks and in dips. Those at the Fermi level are averaged over about 0.1 eV, so beside a steep edge they take in its tail.", "The rest of the states lies in shells that aren't named, such as most elements' outer s, or in no orbital, as between the atoms. Most metals' empty p shells aren't projected on, so their neighbours' counts and shares take in part of that weight.", "The remaining notes are on the crystal's structure and ground state.", "A non-collinear magnetic order, of which none was calculated, may be lower.", "r²SCAN can give a metal moments that are too large, or that the real one lacks, and can choose the wrong order."], "structure": {"cell": {"a": 8.432, "b": 3.9, "c": 8.071, "beta": 105.78}, "sites": [["Mn", "2a", 0, 0, 0], ["Pd", "4i", 0.0018, 0, 0.325], ["Pd", "4i", 0.3329, 0, 0.4439], ["Pd", "4i", 0.3362, 0, 0.1069], ["Cu", "4i", 0.3277, 0, 0.7742]], "relaxed_in": "r²SCAN", "starting_structure": "a calculated one from the Alexandria database"}, "values": {"filled_shells": {"Mn 3d": {"electrons_per_atom": 5.4, "centre_eV": -2.84, "lower_mark_eV": -4.6, "upper_mark_eV": -0.9}, "Pd 4d": {"electrons_per_atom": 9.4, "centre_eV": -2.61, "lower_mark_eV": -4.6, "upper_mark_eV": -0.6}, "Cu 3d": {"electrons_per_atom": 9.8, "centre_eV": -2.09, "lower_mark_eV": -3.7, "upper_mark_eV": -0.9}}, "states_at_the_fermi_level_per_eV_per_atom": 0.59, "mean_states_per_eV_per_atom_in_ranges_from_the_fermi_level": {"−1.5 to 0 eV": 1.73, "−0.3 to 0 eV": 1.0, "0 to 0.3 eV": 0.43, "0 to 1.5 eV": 0.33}, "shares_at_the_fermi_level_percent": {"Pd 4d": 75, "Cu 3d": 8, "Mn 3d": 2, "the rest": 14}, "states_at_the_fermi_level_per_eV_per_atom_of_its_element": {"Mn 3d": 0.12, "Pd 4d": 0.66, "Cu 3d": 0.21}}, "ground_state": {"method": "r²SCAN", "program": "our DFT code", "energy_above_hull_meV_per_atom": 24, "magnetic_order": "ferromagnetic"}, "notes_on_the_results": {"notes": ["Within 1.5 eV of the Fermi level the density of states, per eV and atom and averaged over about 0.1 eV, is highest (2.29) at the lower end of that range. Within 1.5 eV of the Fermi level it is lowest (0.26) at +0.65 eV."]}, "run_times": {"this_property": ["Our DFT code, r²SCAN single point with density of states (9 atoms, 500 k-points, 3,249-point k-mesh for the density of states, spin-polarised): 2.4 min on 16 vCPUs (AMD EPYC)."]}}